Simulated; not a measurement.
{"formula": "Cs5RbH6", "space_group": "C2/m", "property": "Bader charges", "method": {"name": "r²SCAN+rVV10, with Bader's analysis of the density", "program": "our DFT code", "known_error": "In our tests on over 100 crystals, our DFT code's and VASP's mean charges of an element differed by 0.01 e in the median, and by about 0.3 e at most, in perchlorates, where our DFT code's match a calculation with all the electrons."}, "notes": ["A Bader charge is not an oxidation state: in a salt it's usually smaller, and in an alloy it also counts how the atoms share the space.", "Our own script averages the atoms' charges, and gives any maximum of the density on a bond between two like atoms of a non-metal or metalloid to those atoms.", "The remaining notes are on the crystal's structure and ground state.", "The gap in r²SCAN+rVV10 is typically 20 to 30% too narrow, by our tests."], "values": {"mean_charges_e": {"Cs": 0.76, "Rb": 0.78, "H": -0.76}, "mean_basin_volumes_Å3": {"Cs": 42.1, "Rb": 32.4, "H": 19.9}}, "structure": {"cell": {"a": 7.638, "b": 13.224, "c": 7.632, "beta": 109.51}, "sites": [["Cs", "2a", 0, 0, 0], ["Cs", "4g", 0, 0.3316, 0], ["Cs", "4h", 0, 0.1666, 0.5], ["Rb", "2d", 0, 0.5, 0.5], ["H", "4i", 0.2601, 0, 0.745], ["H", "8j", 0.2421, 0.3392, 0.7439]], "relaxed_in": "r²SCAN+rVV10", "starting_structure": "a calculated one from the Alexandria database"}, "ground_state": {"method": "r²SCAN+rVV10", "program": "our DFT code", "energy_above_hull_meV_per_atom": 8, "magnetic_order": "none"}, "run_times": {"this_property": ["Our DFT code, r²SCAN+rVV10 single point with Bader charges (12 atoms, 5×5×5 k-mesh): 10 s on 16 vCPUs (Intel Xeon)."]}}